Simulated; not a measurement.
{"fragment": "SiH4", "formula": "SiH4", "covered_by": "Br*, 12 in the cell, or 7.9 a nm²", "face": "TaSi₂(10-12)", "about": "Part of a network of reactions for the thermal atomic layer deposition of TaSi2 on itself. The slab was cut from the crystal at rev-vdW-DF2's lattice (a = 4.800, c = 6.586 Å), and is 7.6 Å thick, with its lowest 52% of atoms held and Si outermost. In rev-vdW-DF2 it had the lowest surface energy of 24 endings of 6 low-index faces that aren't polar, each in its smallest cell, at chemical potentials midway between those of the film's equilibria with its two neighbouring solids. In rev-vdW-DF2's tests of this slab with Cl, CO and an adatom, a finer k-mesh than the energies' moved an energy of adsorption by up to 0.009 eV (0.6%), a wider cell (where the site was the same) by 0.01 eV (0.7%), and more held layers by 0.06 eV (3.8%), where the percentages are of those energies' mean size.", "method": "Plane-wave PAW DFT in our DFT code. rev-vdW-DF2 made the structures and vibrations, from starts that learned potentials proposed, and r²SCAN+rVV10, optB88-vdW and RPBE are single points on those structures. optB88-vdW is close kin to rev-vdW-DF2, so their agreement shows little. RPBE has no dispersion, so it binds large fragments too weakly, to the slab and to each other. A star marks what is adsorbed. Energies are electronic, with no zero-point energy unless they say so. PET-MAD ran with D3 dispersion. The slab is Ta27Si60, with its lowest 45 atoms held, in a cell of 1.53 nm² by 27.5 Å, with a dipole correction. Its k-mesh is 2×2 shifted for structures and 3×3 shifted for energies, which are extrapolated from a Gaussian smearing of 0.2 eV. Each energy had a search for lower electronic states. rev-vdW-DF2's also tested for a magnet, and the other methods have spin only where it found one. In a bond or a structure the slab's atoms are marked (s) and the layer's (l), and z is from the slab's highest atom under the layer alone. Atoms count as bonded within 1.22 times the sum of their covalent radii plus 0.1 Å, and hollows of different stacking aren't told apart. Wavenumbers are with the slab held still, so by the reduced mass the stretch of a bond to one of its atoms is too low, by up to about half where that atom is much the lighter. The layer is held still too, so the stretch of a heavy atom's bond to one of its light atoms can be several times too low. The layer's copies are spectators, and whatever the equation names is added to them. Every structure has that same count, which stay whole on the slab but are arranged anew, and its energy is taken against the layer alone, as its own search arranged it, which needn't be the lowest way. What is added can squeeze the spectators into the rest of a small cell, which can cost more than on a wide face at this coverage. Only a metal atom that is added, bare or in a complex, may bond to spectators, and not if one of its ligands is their like. Any other bond to one counts as another species, and so as another step. Whether such a layer would form, or last at a process's temperature, isn't tested here.", "the_layer_alone_in_rev-vdW-DF2": {"copies_by_their_bonds": {"Br to 1 Si and 1 Ta": 6, "Br to 1 Si": 5, "Br to 1 Ta": 1}, "it_rebuilds_the_face": "It moves atoms of the slab by up to about 1.4 Å."}, "known_errors": ["Against 9 binding energies of H, O and small molecules on Ru, Rh and Ir, derived from measurements, the mean absolute error was 0.33 eV (29% of the mean size) in rev-vdW-DF2, 0.49 (43%) in r²SCAN+rVV10, 0.33 (29%) in optB88-vdW and 0.29 (25%) in RPBE. In rev-vdW-DF2, all of them were too strong. RPBE's error is mostly that of NH₃ and two alkanes, which it binds too weakly or not at all. In rev-vdW-DF2, 7 differences between them of over 0.2 eV (0.61 on average) were 25% off, and 100% had the right sign. So rev-vdW-DF2 missed our pass mark (0.2 eV and 25%, with differences under 50% off and 85% right in sign). Trends between faces are barely tested. No measured case had a halogen, a precursor or a large ligand, or was on Mo or a compound.", "That check is of clean faces. Among spectators only two values were checked, water's binding among O on Ru and CO's barrier to burning among O on Rh (with 0.44 of a layer, against the measured 0.5), and the mean absolute error was 0.18 eV (20% of the mean size) in rev-vdW-DF2, 0.33 (37%) in r²SCAN+rVV10, 0.18 (21%) in optB88-vdW and 0.27 (30%) in RPBE. These are too few for a pass.", "A lower arrangement may exist. A fragment that is no step's reactant has seldom had such a start.", "Of 161 random states and tops on covered faces, a search twice as long from another seed found one lower by over 0.1 eV for 29 (18%), by 1.12 eV at most, and only a higher one for 25. It found one for 1 of the 2 that had none.", "In 14 random cases with no spin in the narrower cells, VASP's r²SCAN+rVV10 gave the saddles' heights over their two ends within 0.008 eV of this program's on average (1.0% of their mean size), and 0.04 eV at worst."], "search": "The learned potential PET-MAD relaxed 112 starts, and then 96 changes to the lowest. The starts brought the free molecule down onto the layer or into a hole in it, or took its poses from the clean face, so a lower form may lie behind a barrier. One more had DFT's state on the clean face, held while the spectators settled. Some were set aside, as one of the slab's atoms left its site (9 starts); it broke up (8 starts); it bonded to a spectator (4 starts); two spectators came within bonding distance (1 start). Another learned potential relaxed the lowest again. DFT relaxed 6 of the proposed structures.", "reaction": "SiH4(g) → SiH4*", "its_energy_eV": {"covered": {"rev-vdW-DF2": -0.21, "r²SCAN+rVV10": -0.2, "optB88-vdW": -0.28, "RPBE": 0.11, "range": "0.39 eV, 195% of their mean size (0.08 eV without RPBE)", "signs": "differ, but only by RPBE's"}, "clean": {"rev-vdW-DF2": -0.81, "r²SCAN+rVV10": -0.91, "optB88-vdW": -0.65, "RPBE": -0.19}}, "rise_from_the_clean_face_eV": {"rev-vdW-DF2": 0.61, "r²SCAN+rVV10": 0.71, "optB88-vdW": 0.37, "RPBE": 0.3, "range": "0.41 eV, 82% of their mean size (0.34 eV without RPBE)", "signs": "agree"}, "entrance": {"about": "A rough estimate of what it costs to get through the layer. PET-MAD pressed the molecule through the layer onto the slab and lifted it off in several ways, and DFT relaxed only the highest point of the lowest one or two, with the height of its centre held and springs that keep its bonds from stretching far, which can raise it. A point whose layer then moved by over 0.8 Å is passed over, so the easiest way in may be lower. It lay 1.8 Å from the slab. That is no saddle, it includes any rearranging of the layer, and the factor has no entropy. In rev-vdW-DF2 it takes 1.1 eV/Å to hold it there, so it's on a steep slope, and the top lies elsewhere.", "above_the_free_molecule_eV": {"rev-vdW-DF2": 1.31, "r²SCAN+rVV10": 1.28, "optB88-vdW": 1.39, "RPBE": 2.28, "range": "1.00 eV, 64% of their mean size (0.11 eV without RPBE)", "signs": "agree"}, "°C": [200, 300, 400], "log10_Boltzmann_factor": {"rev-vdW-DF2": [-13.9, -11.5, -9.8], "r²SCAN+rVV10": [-13.6, -11.2, -9.6], "optB88-vdW": [-14.8, -12.2, -10.4], "RPBE": [-24.3, -20.1, -17.1], "range": [10.7, 8.9, 7.5], "range_without_RPBE": [1.2, 1.0, 0.8]}}, "in_rev-vdW-DF2": {"bonded": "it lies clear of the slab", "bonded_on_the_clean_face": "Si to 1 Si and 2 Ta; H to 1 Ta (×2)", "bonds_to_the_slab_Å": "none, and the nearest contact is 4.51 Å", "own_bonds_Å": {"Si1–H2": 1.49, "Si1–H3": 1.49, "Si1–H4": 1.49, "Si1–H5": 1.49}, "bader_charge_e": 0.0, "bader_charges_e": {"Si1": 2.62, "H2": -0.65, "H3": -0.65, "H4": -0.66, "H5": -0.66}, "work_function_eV": {"the_layer_alone": 5.26, "with_it": 5.25}, "wavenumbers_cm-1": "36 40 62 90 106 119 883 884 885 947 948 2163 2173 2177 2179", "to_the_nearest_spectators_Å": ["H2–Br(l) 3.37", "H5–Br(l) 3.53", "Si1–Br(l) 3.96"], "structure_Å": "Si1 0.00 0.00 4.41; H2 -0.04 1.22 3.55; H3 -1.37 -0.56 4.55; H4 0.54 0.36 5.75; H5 0.88 -1.02 3.77; Br(l) 2.19 3.36 2.22; Br(l) 2.00 -3.15 1.18; Br(l) 0.34 -0.25 0.47"}, "notes": ["SiH4* is bound differently on the clean face (Si to 1 Si and 2 Ta; H to 1 Ta (×2)), so the two faces' values are of unlike states."], "doubts": ["Some of these results are doubtful; see the notes after them."], "notes_on_the_results": {"doubts": ["SiH4*, with the layer, moves an atom of the slab by about 1.36 Å, so it doesn't simply lie on the face as that was cut.", "On PET-MAD 12 of 112 starts of SiH4* broke up, so it may split where it reaches the slab, as most of those starts put it in a ready hole in the layer. Its state is only the lowest that stayed whole.", "In rev-vdW-DF2 2 of 4 starts of SiH4* on the clean face didn't stay as they were. The lowest of those became SiH3* + H*, 0.23 eV above the given state, which may be short-lived."]}, "run_times": ["a search for a fragment's layers with the learned potential PET-MAD (109 atoms): 3,110 s on 16 vCPUs (AMD EPYC).", "anneals by molecular dynamics, and relaxations with a learned potential, and not DFT (99 atoms): 97 s on one shared H100.", "relaxations with a learned potential, and not DFT, 2 runs (99 to 104 atoms): 1 to 2 s each on one shared H100.", "rev-vdW-DF2 relaxation of a slab in our DFT code, 11 runs (99 to 104 atoms): 71 to 352 s each on 16 vCPUs (AMD EPYC, Intel Xeon).", "rev-vdW-DF2 single point on a slab in our DFT code, with a search for lower electronic states, 6 runs (99 to 104 atoms): 35 to 485 s each on 16 vCPUs (AMD EPYC, Intel Xeon).", "a search for a fragment's poses with the learned potential PET-MAD (92 atoms): 251 s on 16 vCPUs (AMD EPYC).", "a search for a fragment's poses among spectators with the learned potential PET-MAD (104 atoms): 1,164 s on 16 vCPUs (AMD EPYC).", "a search for spectators' places around a held fragment with the learned potential PET-MAD (104 atoms): 225 s on 16 vCPUs (Intel Xeon).", "r²SCAN+rVV10 single point on a slab in our DFT code, with a search for lower electronic states, 4 runs (99 to 104 atoms): 200 to 790 s each on 16 vCPUs (AMD EPYC, Intel Xeon).", "optB88-vdW single point on a slab in our DFT code, with a search for lower electronic states, 4 runs (99 to 104 atoms): 100 to 145 s each on 16 vCPUs (AMD EPYC, Intel Xeon).", "RPBE single point on a slab in our DFT code, with a search for lower electronic states, 4 runs (99 to 104 atoms): 66 to 198 s each on 16 vCPUs (AMD EPYC, Intel Xeon).", "rev-vdW-DF2 force constants of an adsorbate by finite differences in our DFT code (104 atoms): 635 s on 16 vCPUs (AMD EPYC).", "rev-vdW-DF2 relaxation with a molecule's height held in our DFT code, with the learned potential PET-MAD choosing the steps, 2 runs (104 atoms): 90 to 289 s each on 16 vCPUs (AMD EPYC, Intel Xeon)."]}